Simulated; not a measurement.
{"formula": "BiGa3(BO3)4", "space_group": "R32", "property": "electronic permittivity and Born charges", "method": {"name": "HSE06 perturbation theory, with the ions held, on the structure from r²SCAN", "program": "dft", "known_error": "In our tests of HSE06 on 19 crystals without moments, the electronic permittivity was typically 2% from the measured one, and at worst 35% too low."}, "notes": ["The indices and the reflectance, at normal incidence, hold well below the gap and above the vibrations, and the polarisability is by Clausius and Mossotti's relation. A single permittivity is a mean over directions, and the single index and the reflectance follow from the mean electronic permittivity. The principal indices are listed lowest first, and the birefringence is their spread.", "Tensors have x along a and y in the plane of a and b, and a Born tensor is that of the atom at its site's listed position, with a row for each direction of the field. An element's sites are numbered in the structure's order.", "The structure's stability wasn't tested in HSE06.", "The values leave out spin–orbit coupling.", "The remaining notes are on the crystal's structure and ground state.", "With spin–orbit coupling a gap in r²SCAN is usually too narrow, so it needn't be nearer the real one than the gap without."], "structure": {"cell": {"a": 9.512, "c": 7.479}, "sites": [["Bi", "3a", 0, 0, 0], ["Ga", "9d", 0.5529, 0, 0], ["B", "3b", 0, 0, 0.5], ["B", "9e", 0.4455, 0, 0.5], ["O", "9e", 0.5905, 0, 0.5], ["O", "9e", 0.8545, 0, 0.5], ["O", "18f", 0.0285, 0.2165, 0.1867]], "relaxed_in": "r²SCAN", "starting_structure": "a calculated one from the Alexandria database"}, "values": {"electronic_permittivity": 3.58, "refractive_index": 1.89, "principal_refractive_indices": [1.829, 1.923, 1.923], "birefringence": 0.094, "reflectance_below_the_gap": 0.095, "electronic_polarisability_Å3_per_formula_unit": 21.6, "electronic_permittivity_tensor": [[3.7, 0, 0], [0, 3.7, 0], [0, 0, 3.35]], "born_charges_e": [{"site": "Bi", "mean": 4.61, "tensor": [[4.56, 0, 0], [0, 4.56, 0], [0, 0, 4.71]]}, {"site": "Ga", "mean": 3.52, "tensor": [[3.38, 0, 0], [0, 3.59, 0.23], [0, 0.13, 3.58]]}, {"site": "B1", "mean": 2.36, "tensor": [[3.08, 0, 0], [0, 3.08, 0], [0, 0, 0.92]]}, {"site": "B2", "mean": 2.25, "tensor": [[2.44, 0, 0], [0, 3.44, 0.21], [0, -0.23, 0.87]]}, {"site": "O1", "mean": -1.93, "tensor": [[-2.63, 0, 0], [0, -1.73, -0.13], [0, -0.1, -1.44]]}, {"site": "O2", "mean": -1.94, "tensor": [[-2.9, 0, 0], [0, -1.42, -0.31], [0, -0.23, -1.49]]}, {"site": "O3", "mean": -2.11, "tensor": [[-2.71, 0.22, -0.11], [0.27, -1.92, -0.73], [0.08, -0.73, -1.7]]}]}, "ground_state": {"method": "r²SCAN", "program": "dft", "energy_above_hull_meV_per_atom": 8, "magnetic_order": "none"}, "notes_on_the_results": {"notes": ["The remaining notes are on the crystal's structure and ground state.", "Without spin–orbit coupling, a wide gap in r²SCAN of an oxide of Bi is typically within about 10% of the measured edge of absorption."]}, "run_times": {"this_property": ["HSE06 single point (20 atoms, 3×3×3 k-mesh): 15 s on 16 vCPUs (AMD EPYC).", "HSE06 DFPT permittivity and Born charges with their ground state (20 atoms, 3×3×3 k-mesh, further k-points of its own for the field's response): 50 s on 16 vCPUs (AMD EPYC).", "Together these used 17 vCPU-minutes."]}}